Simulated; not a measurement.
{"material": "amorphous Al₄₆La₃₆Hf₁₈ oxide", "nominal_atomic_percent": {"Al": 17.76, "Hf": 6.95, "La": 13.9, "O": 61.39}, "how_its_cells_were_made": "The learned potential PET-MAD-S 1.6 cooled 6 melts of about 101 atoms (starting temperature 3500 to 4000 K) at 78 to 89 K/ps, with its pressure corrected to DFT's, to 45% of their starting temperature, and then to 300 K in a few ps. VASP, in r²SCAN+rVV10 without spin, then relaxed each glass's atoms and volume at 0 K. Springs kept the hot anions from pairing. So fast a quench leaves more disorder than a real glass has, and the composition may really crystallise or unmix.", "cell": "Number 6 of 6. One cell's values scatter about the glass's.", "atoms_in_the_cell": {"Al": 18, "Hf": 7, "La": 14, "O": 62}, "structure": {"method": "A learned potential's quench, last relaxed in r²SCAN+rVV10 by our DFT code.", "cubic_cell_side_angstrom": 11.095, "positions_angstrom": {"Al": [[10.4, 1.73, 1.47], [1.74, 4.1, 6.7], [5.84, 5.47, 3.35], [2.03, 2.96, 1.05], [9.51, 9.41, 8.78], [5.56, 8.73, 3.87], [0.56, 7.38, 1.51], [3.53, 1.46, 6.1], [4.6, 10.58, 10.86], [6.34, 8.22, 6.6], [7.07, 8.76, 10.59], [8.59, 2.3, 6.34], [10.98, 10.14, 2.86], [2.53, 8.86, 3.27], [3.3, 3.65, 3.81], [3.2, 9.45, 6.41], [3.47, 4.76, 9.52], [10.3, 3.92, 8.41]], "Hf": [[2.73, 2.1, 8.92], [7.97, 5.64, 5.51], [10.56, 4.92, 0.24], [5.95, 0.18, 8.05], [4.41, 8.21, 9.04], [8.64, 1.83, 9.76], [7.78, 4.06, 1.65]], "La": [[8.62, 7.48, 2.6], [8.37, 10.3, 5.46], [0.17, 7.97, 5.7], [5.37, 2.64, 0.14], [5.75, 3.64, 6.96], [10.73, 4.34, 4.04], [0.19, 0.46, 7.24], [3.6, 6.36, 5.69], [4.04, 0.53, 3.17], [7.44, 5.83, 9.55], [1.06, 6.95, 8.82], [7.64, 0.15, 1.93], [1.24, 10.42, 10.89], [4.24, 6.9, 1.2]], "O": [[0.99, 1.53, 0.99], [2.4, 8.31, 4.9], [8.9, 2.86, 8.0], [10.17, 5.53, 9.16], [5.84, 4.91, 1.54], [9.73, 3.35, 1.88], [5.92, 7.24, 3.0], [3.07, 3.4, 10.73], [7.6, 5.22, 7.39], [6.93, 9.77, 7.17], [8.52, 3.66, 5.26], [8.33, 8.31, 9.48], [4.18, 9.2, 2.87], [5.94, 5.26, 5.15], [2.15, 7.57, 2.16], [4.3, 9.97, 7.87], [6.64, 10.11, 3.78], [4.2, 2.42, 4.78], [4.02, 5.22, 3.42], [10.62, 6.29, 2.39], [3.35, 6.47, 9.91], [10.05, 9.16, 3.99], [3.03, 7.89, 7.6], [9.24, 0.08, 8.85], [9.24, 1.01, 0.37], [1.83, 3.96, 4.74], [4.94, 8.5, 5.54], [10.37, 3.21, 10.1], [10.09, 0.53, 2.74], [7.6, 3.5, 10.75], [3.62, 4.36, 6.74], [4.45, 1.61, 7.63], [6.83, 2.35, 2.09], [3.8, 0.88, 10.18], [0.02, 3.65, 6.9], [5.28, 0.23, 1.17], [7.68, 9.09, 1.08], [7.02, 1.4, 6.64], [2.09, 2.05, 6.9], [7.73, 5.31, 3.31], [1.48, 9.88, 6.7], [1.22, 1.0, 9.28], [3.23, 2.67, 2.31], [5.9, 9.9, 9.84], [8.7, 5.72, 0.64], [7.53, 7.7, 5.41], [5.13, 4.25, 9.27], [1.02, 4.29, 1.39], [2.04, 4.13, 8.64], [3.46, 9.22, 10.78], [5.87, 7.44, 10.64], [9.82, 9.21, 7.04], [6.68, 1.31, 9.57], [9.65, 1.09, 5.72], [5.76, 7.25, 7.92], [10.96, 9.03, 1.44], [1.36, 5.97, 6.57], [0.08, 9.14, 9.41], [9.83, 6.2, 5.01], [0.62, 6.59, 11.05], [3.62, 10.96, 5.41], [1.66, 10.36, 2.97]]}}, "density": {"method": "The volume that VASP's r²SCAN+rVV10 gave after the learned potential's quench.", "known_error": "It was 4% from the measured density (root mean square) in 45 oxide glasses and dense films.", "g_per_cm3": 5.68}, "thermal_conductivity": {"method": "Calculated by the harmonic theory of Allen and Feldman, in r²SCAN+rVV10 without spin, by our plane-wave PAW DFT code. That relaxed the cell's atoms again at its volume, to 0.003 eV/Å, and found its force constants by perturbation theory, at 500 eV and Γ. They were interpolated to 4×4×4 wavevectors, with the long-ranged forces of the Born charges. A mode's diffusivity sums its couplings to the others by the heat flux, and we gave that sum's delta function a Gaussian's standard deviation of 1.1 meV, which is four spacings of the lower half of the modes. The modes have Bose–Einstein statistics, and the structure is frozen at every temperature. Anharmonicity, the long free paths of sound waves, any electrons' heat and a film's interfaces are left out.", "known_error": "It usually reads low, and it failed its check on films. For about 55 bulk oxide glasses at room temperature, it gave a median 0.8 of the measured value, and 0.65 to 1.1 for eight in ten. About a quarter of those were measured as diffusivities, which we multiplied by our own heat capacities. For 19 oxide and nitride films the median was 0.8 too, but that range was 0.5 to 1.6, and it predicted the changes between one laboratory's films no better than assuming none. In–Zn and In–Ga–Zn oxides read 0.45 to 0.75, and no oxide of Hf or Zr could be checked. Other temperatures are nearly unchecked, and the cold values can be much lower still, as Si₃N₄'s was at 100 K.", "at_300_k_w_per_m_k": 0.741, "along_x_y_and_z_at_300_k_w_per_m_k": [0.748, 0.748, 0.727], "by_temperature_w_per_m_k": {"100 K": 0.364, "150 K": 0.506, "200 K": 0.611, "250 K": 0.686, "300 K": 0.741, "400 K": 0.81, "500 K": 0.849, "600 K": 0.873}}, "dielectric_response": {"method": "Perturbation theory in r²SCAN+rVV10 by our DFT code, on a shifted 2×2×2 mesh, with the ions' part from the harmonic modes at Γ. One soft mode can dominate that part in a cell.", "known_error": "These weren't themselves checked against measurements. In 356 oxide cells both constants were a median 2% above those of a method in VASP, whose static constant erred by about 25% against measured oxides. That one was 1.6 to 1.8 times too high for five of nine films with much La or Zr, and only 0.4 to 0.6 of the four highest measured constants, those of Nb₂O₅, SrTa₂O₆, LaLuO₃ and a bismuth borate.", "electronic_dielectric_constant": 3.62, "static_dielectric_constant": 18.5, "mean_born_charges_e": {"Al": 2.73, "Hf": 4.59, "La": 4.07, "O": -2.23}}, "run_times": ["r²SCAN+rVV10 relaxation, perturbation theory with a field and Allen–Feldman sums in our DFT code (101 atoms): 764 s on 16 vCPUs (AMD EPYC)."]}